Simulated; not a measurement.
{"formula": "Rh4Zn2SnGe", "space_group": "P4/mmm", "property": "Bader charges", "method": {"name": "r²SCAN, with Bader's analysis of the density", "program": "our DFT code", "known_error": "In our tests on over 100 crystals, our DFT code's and VASP's mean charges of an element differed by 0.01 e in the median, and by about 0.3 e at most, in perchlorates, where our DFT code's match a calculation with all the electrons."}, "notes": ["Sites are numbered by element in the order of the structure's list, and are given only where an element's atoms differ by 0.05 e or more.", "A Bader charge is not an oxidation state: in a salt it's usually smaller, and in an alloy it also counts how the atoms share the space.", "Our own script averages the atoms' charges, and gives any maximum of the density on a bond between two like atoms of a non-metal or metalloid to those atoms.", "Electrons between the atoms, as in an electride, count as an atom's unless the density has a maximum there.", "The values leave out spin–orbit coupling."], "values": {"mean_charges_e": {"Rh": -0.57, "Zn": 0.53, "Sn": 0.76, "Ge": 0.45}, "charges_of_unlike_sites_e": {"Zn1": 0.56, "Zn2": 0.5}, "mean_basin_volumes_Å3": {"Rh": 16.3, "Zn": 10.5, "Sn": 14.9, "Ge": 12.4}}, "structure": {"cell": {"a": 4.189, "c": 6.471}, "sites": [["Rh", "4i", 0, 0.5, 0.2343], ["Zn", "1a", 0, 0, 0], ["Zn", "1d", 0.5, 0.5, 0.5], ["Sn", "1b", 0, 0, 0.5], ["Ge", "1c", 0.5, 0.5, 0]], "relaxed_in": "r²SCAN", "starting_structure": "a calculated one from the Open Quantum Materials Database"}, "ground_state": {"method": "r²SCAN", "program": "our DFT code", "energy_above_hull_meV_per_atom": 37, "magnetic_order": "none"}, "run_times": {"this_property": ["Our DFT code, r²SCAN single point with Bader charges (8 atoms, 720 k-points): 28 s on 4 vCPUs (AMD EPYC)."]}}